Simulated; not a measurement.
{"formula": "ZrAg2", "space_group": "P6/mmm", "property": "plasma frequency and Fermi velocity", "method": {"name": "r²SCAN", "program": "The DFT code and BoltzTraP2 26.3.1", "known_error": "In our tests on 28 metals, its plasma frequencies missed the measured ones by 13% in the median and were mostly too high, most of all in the magnets Fe and FeSn, at 1.7 and 2.6 times the measured."}, "notes": ["BoltzTraP2 interpolated the bands from 288 irreducible k-points. The sums over the Fermi surface are at 300 K, without spin–orbit coupling. The plasma frequency is Drude's, unscreened. All electrons are taken to have one mean free path λ, which isn't calculated. Correlations that make electrons heavier are left out."], "values": {"plasma_frequency_eV": 5.18, "rms_fermi_velocity_1e5_m_per_s": 5.43, "resistivity_times_mean_free_path_1e-16_ohm_m2": 10.4, "lowest_plasma_frequency_eV": 4.72, "highest_plasma_frequency_eV": 5.99, "resistivity_times_mean_free_path_along_best_axis_1e-16_ohm_m2": 8.1, "resistivity_times_mean_free_path_along_worst_axis_1e-16_ohm_m2": 12.1}, "structure": {"cell": {"a": 4.761, "c": 2.844}, "sites": [["Zr", "1a", 0, 0, 0], ["Ag", "2d", "1/3", "2/3", 0.5]], "relaxed_in": "r²SCAN", "starting_structure": "a calculated one from the Alexandria database"}, "ground_state": {"method": "r²SCAN", "program": "dft", "energy_above_hull_meV_per_atom": 20, "magnetic_order": "none"}, "notes_on_the_results": {"notes": ["The plasma frequency is 4.72 eV in the ab plane and 5.99 along c, with a root mean square of 5.18. On their own k-mesh, these sums have 0.65 states per eV and atom at the Fermi level.", "The resistivity times λ is 12.1 × 10⁻¹⁶ Ω m² in the ab plane and 8.10 along c, with a harmonic mean of 10.4."]}, "run_times": {"this_property": ["r²SCAN single point with band energies, 3 runs (3 atoms, 896 k-points): from 6 s (bands at 126 k-points) to 8 s (bands at 320 k-points) on 4 vCPUs (AMD EPYC), summing to 22 s.", "BoltzTraP2, band interpolation and Boltzmann transport, 2 runs (3 atoms, 3 bands): 9 s (126 irreducible k-points) and 9 s (288 irreducible k-points) on 4 vCPUs (AMD EPYC).", "Together these used 2.7 vCPU-minutes."]}}